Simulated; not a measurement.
{"formula": "CsIF8", "space_group": "P4/nmm", "property": "electric field gradients and quadrupole couplings", "method": {"name": "r²SCAN", "program": "dft", "known_error": "In our tests on 74 crystals, 83 quadrupole couplings of various elements lay typically 10% from the measured ones, and within 25% four times in five, though small ones can be far off."}, "notes": ["The gradients are for atoms at rest. Vzz is the tensor's principal value of largest size. A coupling is the size of eQVzz/h, for the isotope's tabulated quadrupole moment Q (Stone, IAEA, INDC(NDS)-0833, 2021). A site's number counts its element's sites in the structure's order.", "Spin–orbit coupling is left out, which can move the gradients at and beside I. In our tests it moved some heavy elements' by next to nothing, and Bi's in Bi₂Se₃ by over half.", "The remaining notes are on the crystal's structure and ground state.", "The gap of a halide in r²SCAN is typically 25 to 35% too narrow, by our tests."], "structure": {"origin_choice": 2, "cell": {"a": 7.861, "c": 5.154}, "sites": [["Cs", "2a", 0.75, 0.25, 0], ["I", "2c", 0.25, 0.25, 0.3854], ["F", "8i", 0.25, 0.0443, 0.583], ["F", "8j", 0.105, 0.105, 0.1817]], "relaxed_in": "r²SCAN", "starting_structure": "a guess, made by putting other elements into another crystal's structure, and relaxing or resizing it with learned potentials"}, "values": {"sites": {"Cs": {"Vzz_1e21_V_per_m2": 6.64, "asymmetry": 0.0, "isotope": "133Cs", "quadrupole_coupling_size_MHz": 0.551, "highest_NQR_line_MHz": 0.118}, "I": {"Vzz_1e21_V_per_m2": 3.14, "asymmetry": 0.0, "Vzz_axis": "along c", "isotope": "127I", "quadrupole_coupling_size_MHz": 52.2, "highest_NQR_line_MHz": 15.7}, "F1": {"Vzz_1e21_V_per_m2": 25.2, "asymmetry": 0.15}, "F2": {"Vzz_1e21_V_per_m2": 24.4, "asymmetry": 0.07}}}, "ground_state": {"method": "r²SCAN", "program": "dft", "energy_above_hull_meV_per_atom": 0, "magnetic_order": "none"}, "notes_on_the_results": {"notes": ["By Löwdin's projections, I's p orbital along the axis of Vzz holds 0.73 electrons, and the two across it 0.72 each on average. These counts move charge from anions to cations, so they compare only between sites with like neighbours, and to about 0.03 electron. In our tests an imbalance of under 0.2 electron followed the gradient poorly."]}, "run_times": {"this_property": ["r²SCAN single point with electric field gradients (20 atoms, 175 k-points): 9 s on 4 vCPUs (AMD EPYC).", "r²SCAN single point (20 atoms, 175 k-points): 37 s on 4 vCPUs (Intel Xeon).", "Together these used 3.1 vCPU-minutes."]}}